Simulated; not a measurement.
{"formula": "TiNbC", "space_group": "R-3m", "property": "optical response and colour of a metal", "method": {"name": "r²SCAN", "program": "dft", "known_error": "In our tests on 21 metals, its reflectance near 633 nm missed the measured one by 4 percentage points in the median, but by 19 to 28 in copper, TiN and AuAl₂, and in an earlier test by 38 in VN."}, "notes": ["The spectrum is that of independent particles, without local fields or spin–orbit coupling. The free electrons' damping isn't calculated, but taken as 0.1 eV. The transitions between bands are smeared by 0.1 eV, and their lifetimes, which would smooth peaks and dips, are left out.", "A reflectance is a flat surface's at normal incidence, and the colour is that of its mirror reflection in daylight. They and ε are means over polarisations. The film is free-standing and has that mean ε, and the sunlight is AM1.5G. The sphere is far smaller than the wavelength, and a value for a range is a mean over photon energy.", "The lowest plasmon is taken as the first energy at which ε₁ rises through zero with an ε₂ under 2, or under 5 if that zero is sharp. The strongest peak of energy loss can lie far higher. Over 8 eV ε₁ often grazes zero, so the plasmon can be many eV wide, and another zero could have counted. Its energy hasn't been tested against measurement."], "structure": {"cell": {"a": 3.112, "c": 29.419}, "sites": [["Ti", "6c", 0, 0, 0.1233], ["Nb", "6c", 0, 0, 0.3772], ["C", "6c", 0, 0, 0.247]], "relaxed_in": "r²SCAN", "starting_structure": "a calculated one from the Alexandria database"}, "values": {"unscreened_plasma_energy_of_free_electrons_eV": 3.45, "least_unscreened_plasma_energy_over_polarisations_eV": 2.89, "polarisation_of_plasmon_and_onset": "across c", "lowest_plasmon_eV": 9.4, "interband_onset_eV": null, "reflectance_percent": {"450 nm": 48, "550 nm": 48, "633 nm": 50, "650 nm": 50}, "permittivity_at_633_nm": {"ε1": 2.0, "ε2": 18}, "interband_ε2": {"0.5 eV": 68, "0.75 eV": 39, "1 eV": 27, "1.25 eV": 24, "1.5 eV": 27, "2 eV": 17, "3 eV": 12, "5 eV": 11}, "colour_CIELAB": {"L*": 75, "a*": 0, "b*": 1, "C*": 1}, "sunlight_absorbed_by_an_opaque_piece_percent": 46, "daylight_through_a_10_nm_film_percent": 26, "width_of_hyperbolic_range_eV": 0.0, "absorption_of_a_small_sphere_in_water_um2_per_um3": {"400 to 700 nm": 15, "700 to 1350 nm": 5.5}, "mean_interband_ε2_from_800_to_2500_nm": 33}, "ground_state": {"method": "r²SCAN", "program": "dft", "energy_above_hull_meV_per_atom": 70, "magnetic_order": "none"}, "notes_on_the_results": {"notes": ["The free electrons' plasma energy is 3.45 eV (3.7 across c and 2.9 along c). The plasmon is given for light polarised across c, where the crystal conducts best. That polarisation's ε₁ first rises through zero at 1.07 eV, but with an ε₂ of 26 that is too damped to count as a plasmon. The lowest zero that is sharp, or has little loss, is the plasmon at 9.40 eV.", "Up to 8 eV, the mean ε₂ of the transitions between bands has a local peak of 14 at 3.7 eV. For light polarised across c, the ε₂ of the transitions between bands is already over 1 at 0.3 eV, the lowest energy that is looked at, so no onset is given. A clear window, in which it stays under 1 just above the plasmon, is looked for only where the plasmon lies under 5 eV.", "At 633 nm, by axis, ε is 4.1 + 17i across c and −2.1 + 20i along c. Depending on the polarisation, it reflects 47% across c and 56% along c, a contrast of 8 points by the unrounded values.", "Between 0.5 and 5 eV, a small sphere of it in water absorbs with its most prominent peak at 3.13 eV, where its cross-section for each volume is 25 μm² per μm³ and ε is 0.89 + 9.5i for the polarisation that absorbs most. By 5 eV that cross-section has risen further, to 46. The sphere's plasmon needs ε₁ near −3.5 and a small ε₂.", "From 1.70 eV to 2.98 eV, ε₁ is negative for one polarisation and positive for another, and that is the widest of several such stretches. But to count as hyperbolic it has to be larger in size than ε₂ in both, and no such range is 0.05 eV wide. Within that stretch it comes nearest at 2.68 eV, where ε is 2.8 + 17i across c and −1.6 + 13i along c."]}, "run_times": {"this_property": ["r²SCAN single point with independent-particle optics (6 atoms, 784 k-points, 77 bands, k·p interpolation between the k-points): 37 s on 4 vCPUs (AMD EPYC)."]}}